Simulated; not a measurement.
{"formula": "CaPdO3", "space_group": "Cmcm", "property": "band gap under pressure", "method": {"name": "r²SCAN, from cells of slightly less and more volume with the shape and atoms relaxed, at 0 K", "program": "dft", "known_error": "In our tests of r²SCAN on nine mostly stiff crystals without moments, the gap's dE/d ln V was on average 1.0 eV from the measured one and its dE/dP 7 meV per GPa, though a soft crystal's error per GPa can be many times that."}, "caution": "The crystal's structure or ground state is in some doubt; see the notes after the results.", "values": {"gap_slope_with_pressure_meV_per_GPa": 7.9, "gap_slope_with_log_volume_eV": -1.26, "least_direct_gap_slope_with_log_volume_eV": -1.69, "hydrostatic_bulk_modulus_GPa": 160}, "structure": {"cell": {"a": 3.096, "b": 9.83, "c": 7.367}, "sites": [["Ca", "4c", 0, 0.2516, 0.25], ["Pd", "4a", 0, 0, 0], ["O", "4c", 0, 0.9215, 0.25], ["O", "8f", 0, 0.3705, 0.5473]], "relaxed_in": "r²SCAN", "starting_structure": "a calculated one from the Open Quantum Materials Database"}, "ground_state": {"method": "r²SCAN", "program": "dft", "energy_above_hull_meV_per_atom": 8, "band_gap_eV": 1.09, "magnetic_order": "none"}, "notes_on_the_results": {"notes": ["With 2% less and more volume (steps of 0.02 in ln V), and the shape and atoms relaxed, the pressure changes by +3.35 and −3.04 GPa, which is a bulk modulus of 160 GPa. Each 1% of volume changes a by 0.29%, b by 0.45% and c by 0.26%.", "The r²SCAN gap changes by +27 meV when squeezed and by −24 meV when stretched, so dE/d ln V is −1.26 eV and dE/dP is 7.9 meV per GPa.", "The least direct gap changes by +35 meV when squeezed and by −32 meV when stretched, so its dE/d ln V is −1.69 eV and its dE/dP is 10.6 meV per GPa.", "The remaining notes are on the crystal's structure and ground state.", "The crystal lies 8 meV per atom above another structure of this formula, one built by analogy with a form of CaRhO₃, in space group P2_1/m.", "In our tests on compounds of Rh, Ir, Pd, Pt or Au with oxygen or a halogen, so narrow a gap in r²SCAN was typically 45 to 65% narrower than HSE06's, which may itself be too wide."]}, "run_times": {"this_property": ["r²SCAN relaxation in a fixed cell, 6 runs (10 atoms, 400 k-points): from 4 s (1 step) to 12 s (3 steps) on 16 vCPUs, summing to 50 s.", "r²SCAN single point with band energies, 3 runs (10 atoms, 96 k-points): from 12 s (bands at 55 k-points) to 13 s (bands at 66 k-points) on 4 vCPUs (Intel Xeon), summing to 37 s.", "Together these used 16 vCPU-minutes."]}}